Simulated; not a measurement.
{"material": "amorphous Nd₂Zn₂O₅ on Si", "family": "amorphous insulators on silicon, germanium and other cubic channels", "design": {"channel": "Si", "host": "Nd", "guest": "Zn", "share": 0.5, "nitrogen": 0}, "what": "one cell of amorphous Nd₂Zn₂O₅", "formula": "Nd24Zn24O60", "method": "Quenched from the melt with the learned potential PET-MAD, which also gave the vibrations, and relaxed with its cell in r²SCAN (our DFT code). The gap with vibrations is from one snapshot, so its difference from the gap at rest is noisy. A gap is at Γ. It passes over one filled level for every 20 anions, and up to as many empty ones that are spread over fewer than ten atoms. The optical permittivity is from r²SCAN in VASP.", "check_against_measurements": {"summary": "This method failed its check, against internal photoemission from one group on 12 channels and photoemission from seven groups on silicon. Between channels, a change in the insulator's conduction edge over the channel's valence edge was 0.68 eV off (root mean square), where 0.5 was allowed and predicting no change gives 0.70. A change of insulator was 0.69 eV off for electrons, against 0.64, and 0.87 for holes, against 0.92. Without silica, both were about twice as far off as predicting no change. Against internal photoemission, the conduction edges of insulators other than silica lay 0.5 eV too low on silicon, on average, and 0.5 eV too high on germanium. Barriers for holes were 0.7 eV too high on average, and Al₂O₃'s and HfO₂'s on silicon 0.9 to 2.3 eV too high. Nine of the alloy channels weren't compared, SiGe among them. The channel's gap, which the barrier for electrons subtracts, is unchecked, as are the density, the permittivity and the bonds.", "properties": {}}, "known_limit": "Where our DFT code holds a lanthanide's 4f shell in the core, it uses pslibrary's PAW files with an added f projector. That projector was set by agreement with VASP, so a repeat in VASP isn't wholly independent.", "caveats": ["The learned potential treated Nd as La. DFT has Nd with its 4f shell in the core, so the edges leave out any 4f levels.", "By our own rule, a cell is partly crystallised if its cations' strongest Bragg peak is over half a perfect crystal's. Glassy ones have 0.15 to 0.4 of it, and some lie between.", "The hybrid's gaps of these glasses can miss those of real films by about 2 eV either way. Silica's is 9.9 eV against a measured 8.9 (Afanas'ev and Stesmans, 2000)."], "quench_ps": 14.4, "partly_crystallised": false, "density_g_cm3": 6.214, "optical_permittivity_zz": 4.082, "gap_ev": {"r2scan": 2.629, "hse06": 3.707, "dielectric_dependent_pbe0": 4.393, "dielectric_dependent_pbe0_with_vibrations": 4.135}, "cations": {"Nd": {"anions_around": 6.542, "median_bond_angstrom": 2.435}, "Zn": {"anions_around": 3.75, "median_bond_angstrom": 1.955}}, "largest_force_left_ev_angstrom": 0.022, "structure_from_learned_potential": {"lattice_angstrom": [[11.856, 0.0, 0.0], [0.0, 11.856, 0.0], [0.0, 0.0, 11.856]], "sites_fractional": [["O", 0.3307, 0.4652, 0.5523], ["O", 0.4903, 0.7635, 0.1576], ["Nd", 0.1305, 0.1603, 0.2353], ["O", 0.8197, 0.7056, 0.9482], ["O", 0.7899, 0.1571, 0.9801], ["Zn", 0.7793, 0.6525, 0.8049], ["O", 0.1645, 0.9923, 0.1218], ["Zn", 0.0546, 0.2186, 0.5701], ["O", 0.201, 0.4675, 0.7654], ["Nd", 0.4166, 0.885, 0.5566], ["O", 0.8507, 0.4746, 0.283], ["Zn", 0.2946, 0.1062, 0.446], ["O", 0.6931, 0.1602, 0.5464], ["Zn", 0.196, 0.8116, 0.4074], ["O", 0.0289, 0.8131, 0.404], ["Zn", 0.8357, 0.4292, 0.8988], ["O", 0.0898, 0.5484, 0.5423], ["Zn", 0.7004, 0.0403, 0.9139], ["Zn", 0.5121, 0.2341, 0.8082], ["O", 0.2627, 0.2979, 0.1251], ["O", 0.5433, 0.8584, 0.7247], ["O", 0.9209, 0.3299, 0.544], ["Zn", 0.4132, 0.7133, 0.0227], ["Nd", 0.2909, 0.3052, 0.6882], ["Zn", 0.6865, 0.281, 0.9937], ["Nd", 0.438, 0.9677, 0.8658], ["O", 0.8106, 0.5091, 0.7557], ["Zn", 0.5948, 0.9125, 0.3651], ["Zn", 0.5168, 0.7156, 0.785], ["O", 0.3164, 0.5762, 0.0251], ["Nd", 0.9678, 0.715, 0.5723], ["Nd", 0.3532, 0.9319, 0.176], ["Zn", 0.6883, 0.7206, 0.583], ["Nd", 0.6683, 0.4007, 0.2276], ["Nd", 0.2489, 0.6356, 0.6547], ["O", 0.556, 0.674, 0.9374], ["O", 0.2297, 0.7807, 0.2445], ["O", 0.0467, 0.6537, 0.7594], ["O", 0.28, 0.5326, 0.2699], ["Nd", 0.0095, 0.4379, 0.713], ["O", 0.4423, 0.8703, 0.3552], ["O", 0.9657, 0.0845, 0.5453], ["Zn", 0.5148, 0.2168, 0.5218], ["Nd", 0.9749, 0.3953, 0.1207], ["O", 0.6018, 0.9389, 0.9864], ["O", 0.3243, 0.8453, 0.9832], ["O", 0.385, 0.0892, 0.037], ["Nd", 0.9453, 0.8466, 0.8442], ["Nd", 0.1884, 0.4351, 0.4177], ["O", 0.0554, 0.3387, 0.3007], ["Nd", 0.1399, 0.5916, 0.923], ["O", 0.4895, 0.4149, 0.1177], ["O", 0.8536, 0.7256, 0.1929], ["Nd", 0.7164, 0.3517, 0.6715], ["O", 0.5899, 0.0957, 0.7908], ["O", 0.5082, 0.3206, 0.6508], ["O", 0.3087, 0.7191, 0.4833], ["O", 0.8601, 0.2991, 0.7846], ["Zn", 0.4756, 0.4898, 0.6175], ["Nd", 0.9512, 0.1551, 0.8724], ["O", 0.3079, 0.1019, 0.7924], ["Zn", 0.17, 0.9014, 0.9809], ["O", 0.0217, 0.8722, 0.6647], ["O", 0.806, 0.2389, 0.3338], ["Zn", 0.6664, 0.5615, 0.4475], ["O", 0.8039, 0.6485, 0.4692], ["Nd", 0.4247, 0.6703, 0.316], ["Nd", 0.6986, 0.9819, 0.6605], ["O", 0.6412, 0.224, 0.1405], ["Zn", 0.66, 0.1592, 0.3682], ["Zn", 0.914, 0.3655, 0.3844], ["O", 0.0293, 0.2104, 0.0616], ["O", 0.6283, 0.8526, 0.5108], ["Nd", 0.2373, 0.1822, 0.958], ["O", 0.318, 0.1071, 0.2853], ["Nd", 0.0104, 0.8676, 0.1938], ["Nd", 0.168, 0.9952, 0.6846], ["O", 0.0601, 0.7746, 0.0005], ["Nd", 0.4477, 0.219, 0.1807], ["O", 0.2937, 0.8457, 0.7058], ["Nd", 0.6838, 0.7952, 0.0743], ["O", 0.4273, 0.5876, 0.7474], ["O", 0.3797, 0.3111, 0.8714], ["O", 0.002, 0.4519, 0.9239], ["O", 0.542, 0.2696, 0.3665], ["Zn", 0.1836, 0.6396, 0.1898], ["O", 0.6256, 0.3508, 0.8601], ["O", 0.7828, 0.4115, 0.051], ["Zn", 0.9303, 0.6684, 0.0594], ["O", 0.2008, 0.9681, 0.4758], ["O", 0.8553, 0.9293, 0.0826], ["O", 0.4242, 0.0851, 0.5445], ["O", 0.7924, 0.7718, 0.6965], ["Zn", 0.0264, 0.9764, 0.4417], ["O", 0.6748, 0.0186, 0.289], ["O", 0.624, 0.5536, 0.5989], ["Nd", 0.4813, 0.4781, 0.9247], ["O", 0.8257, 0.0018, 0.8062], ["O", 0.0572, 0.577, 0.1189], ["Nd", 0.8137, 0.0972, 0.1683], ["O", 0.0895, 0.9977, 0.8734], ["O", 0.5916, 0.5625, 0.3157], ["O", 0.099, 0.2385, 0.7302], ["Zn", 0.8466, 0.6318, 0.3154], ["O", 0.2015, 0.2414, 0.4971], ["Zn", 0.8473, 0.1746, 0.4847], ["Zn", 0.3261, 0.4475, 0.1356], ["O", 0.9825, 0.0375, 0.2889]]}, "structure_after_r2scan": {"lattice_angstrom": [[11.627, 0.045, 0.0], [0.045, 11.672, -0.009], [0.0, -0.009, 11.797]], "sites_fractional": [["O", 0.3269, 0.4666, 0.5581], ["O", 0.4979, 0.7633, 0.1587], ["Nd", 0.1302, 0.1621, 0.2301], ["O", 0.822, 0.7108, 0.9424], ["O", 0.7911, 0.1595, 0.9829], ["Zn", 0.7721, 0.654, 0.8023], ["O", 0.1656, 0.9947, 0.1171], ["Zn", 0.0502, 0.2208, 0.572], ["O", 0.1987, 0.4686, 0.7692], ["Nd", 0.4198, 0.8835, 0.5553], ["O", 0.8447, 0.4788, 0.2852], ["Zn", 0.2945, 0.1075, 0.4451], ["O", 0.6899, 0.1606, 0.5489], ["Zn", 0.1977, 0.8104, 0.4065], ["O", 0.0272, 0.809, 0.3994], ["Zn", 0.8267, 0.4252, 0.8998], ["O", 0.0853, 0.5489, 0.5442], ["Zn", 0.7065, 0.0373, 0.9168], ["Zn", 0.5086, 0.2329, 0.8094], ["O", 0.2621, 0.2958, 0.1231], ["O", 0.5463, 0.8571, 0.7237], ["O", 0.9131, 0.3347, 0.5471], ["Zn", 0.419, 0.7123, 0.0238], ["Nd", 0.2885, 0.3089, 0.6918], ["Zn", 0.6796, 0.2793, 0.9971], ["Nd", 0.4396, 0.9667, 0.8627], ["O", 0.8118, 0.5094, 0.7537], ["Zn", 0.5964, 0.9092, 0.3613], ["Zn", 0.5176, 0.7139, 0.7863], ["O", 0.3116, 0.5793, 0.0299], ["Nd", 0.9671, 0.7145, 0.5694], ["Nd", 0.3541, 0.9313, 0.1744], ["Zn", 0.6877, 0.7233, 0.5831], ["Nd", 0.6651, 0.3983, 0.2302], ["Nd", 0.2464, 0.6368, 0.6572], ["O", 0.5632, 0.6674, 0.9373], ["O", 0.2292, 0.7825, 0.2412], ["O", 0.0489, 0.6559, 0.7585], ["O", 0.2797, 0.5325, 0.2749], ["Nd", 0.0051, 0.4372, 0.7162], ["O", 0.44, 0.8711, 0.354], ["O", 0.9622, 0.0849, 0.5442], ["Zn", 0.5153, 0.2145, 0.5229], ["Nd", 0.9691, 0.3975, 0.1221], ["O", 0.6023, 0.9348, 0.9811], ["O", 0.3315, 0.8474, 0.9836], ["O", 0.391, 0.0866, 0.0377], ["Nd", 0.9517, 0.844, 0.8369], ["Nd", 0.1886, 0.4369, 0.422], ["O", 0.0557, 0.3405, 0.2997], ["Nd", 0.1358, 0.5847, 0.9238], ["O", 0.4905, 0.4133, 0.1168], ["O", 0.8557, 0.7303, 0.1899], ["Nd", 0.7146, 0.3515, 0.6719], ["O", 0.592, 0.0948, 0.7925], ["O", 0.5048, 0.3187, 0.6538], ["O", 0.313, 0.7174, 0.4855], ["O", 0.8589, 0.2971, 0.7845], ["Zn", 0.4755, 0.4898, 0.6201], ["Nd", 0.9525, 0.1544, 0.8748], ["O", 0.3138, 0.1061, 0.7891], ["Zn", 0.1734, 0.8996, 0.9778], ["O", 0.0284, 0.8715, 0.6586], ["O", 0.8013, 0.2431, 0.3311], ["Zn", 0.6734, 0.5562, 0.4475], ["O", 0.8033, 0.6546, 0.4682], ["Nd", 0.4232, 0.6709, 0.316], ["Nd", 0.6989, 0.9856, 0.6641], ["O", 0.6389, 0.2182, 0.1441], ["Zn", 0.6545, 0.1561, 0.3609], ["Zn", 0.9132, 0.3692, 0.3862], ["O", 0.0282, 0.2119, 0.061], ["O", 0.6269, 0.8583, 0.5123], ["Nd", 0.2395, 0.1779, 0.9585], ["O", 0.3173, 0.1051, 0.2839], ["Nd", 0.0128, 0.87, 0.1911], ["Nd", 0.1724, 0.9973, 0.6838], ["O", 0.0641, 0.772, 0.9984], ["Nd", 0.4444, 0.2183, 0.1787], ["O", 0.2982, 0.8475, 0.7096], ["Nd", 0.6873, 0.7936, 0.0706], ["O", 0.4231, 0.5863, 0.7529], ["O", 0.3752, 0.3129, 0.876], ["O", 0.9972, 0.448, 0.9249], ["O", 0.5354, 0.2688, 0.3638], ["Zn", 0.1889, 0.6391, 0.1804], ["O", 0.6254, 0.355, 0.8614], ["O", 0.7773, 0.4133, 0.0566], ["Zn", 0.931, 0.669, 0.0561], ["O", 0.202, 0.9673, 0.4794], ["O", 0.8588, 0.9323, 0.08], ["O", 0.4239, 0.0804, 0.5448], ["O", 0.7991, 0.7751, 0.6935], ["Zn", 0.0258, 0.9744, 0.4424], ["O", 0.6817, 0.0138, 0.2855], ["O", 0.6273, 0.5511, 0.6006], ["Nd", 0.4788, 0.4766, 0.9267], ["O", 0.833, 0.0032, 0.8052], ["O", 0.0566, 0.5726, 0.1175], ["Nd", 0.8164, 0.0988, 0.1683], ["O", 0.0926, 0.9993, 0.8704], ["O", 0.5826, 0.5553, 0.3233], ["O", 0.0982, 0.2378, 0.7327], ["Zn", 0.8504, 0.6394, 0.315], ["O", 0.2017, 0.2462, 0.5018], ["Zn", 0.8434, 0.1765, 0.4811], ["Zn", 0.325, 0.447, 0.1394], ["O", 0.9834, 0.0397, 0.2874]]}, "run_times": ["r²SCAN and HSE06 on the channel's crystal in our DFT code (8 atoms): 26 s on 16 vCPUs (Intel Xeon).", "melt, quench and vibrations of the glass with PET-MAD, 6 runs (108 atoms): 2,023 to 2,777 s each on 4 vCPUs (AMD EPYC).", "r²SCAN relaxation of the glass in our DFT code, 6 runs (108 atoms): 214 to 611 s each on 16 vCPUs (AMD EPYC, Intel Xeon).", "levels of the glass in our DFT code, once with HSE06 and twice with dielectric-dependent PBE0, 6 runs (108 atoms): 543 to 643 s each on 16 vCPUs (Intel Xeon).", "melt and quench of the insulator on the channel with PET-MAD, 10 runs (221 atoms): 904 to 1,437 s each on 16 vCPUs (AMD EPYC).", "r²SCAN relaxation of the stack in our DFT code, 10 runs (221 atoms): 202 to 456 s each on 16 vCPUs (AMD EPYC, Intel Xeon)."]}